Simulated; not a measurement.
{"formula": "Rb2TiSi3O9", "space_group": "P6_3/m", "property": "electric field gradients and quadrupole couplings", "method": {"name": "r²SCAN", "program": "dft", "known_error": "In our tests on 74 crystals, 83 quadrupole couplings of various elements lay typically 10% from the measured ones, and within 25% four times in five, though small ones can be far off."}, "notes": ["The gradients are for atoms at rest. Vzz is the tensor's principal value of largest size. A coupling is the size of eQVzz/h, for the isotope's tabulated quadrupole moment Q (Stone, IAEA, INDC(NDS)-0833, 2021). A site's number counts its element's sites in the structure's order.", "The remaining notes are on the crystal's structure and ground state.", "In a wide-gap oxide of Ti, V, Nb, Ta, Mo or W, the gap in r²SCAN is typically 0 to 15% below the measured edge of absorption, by our tests."], "caution": "Some of these results are doubtful; see the notes after them.", "structure": {"cell": {"a": 6.905, "c": 9.99}, "sites": [["Rb", "4f", "1/3", "2/3", 0.0586], ["Ti", "2b", 0, 0, 0], ["Si", "6h", 0.3783, 0.1371, 0.25], ["O", "6h", 0.4962, 0.4117, 0.25], ["O", "12i", 0.0344, 0.788, 0.613]], "relaxed_in": "r²SCAN", "starting_structure": "a measured one from the Crystallography Open Database"}, "values": {"sites": {"Rb": {"Vzz_1e21_V_per_m2": 6.55, "asymmetry": 0.0, "isotope": "87Rb", "quadrupole_coupling_size_MHz": 21.2, "highest_NQR_line_MHz": 10.6}, "Ti": {"Vzz_1e21_V_per_m2": -1.16, "asymmetry": 0.0, "Vzz_axis": "along c", "isotope": "49Ti", "quadrupole_coupling_size_MHz": 6.92, "highest_NQR_line_MHz": 1.48}, "Si": {"Vzz_1e21_V_per_m2": 3.47, "asymmetry": 0.89}, "O1": {"Vzz_1e21_V_per_m2": 7.77, "asymmetry": 0.36, "isotope": "17O", "quadrupole_coupling_size_MHz": 4.81, "highest_NQR_line_MHz": 1.41}, "O2": {"Vzz_1e21_V_per_m2": 5.56, "asymmetry": 0.09, "isotope": "17O", "quadrupole_coupling_size_MHz": 3.44, "highest_NQR_line_MHz": 1.03}}}, "ground_state": {"method": "r²SCAN", "program": "dft", "energy_above_hull_meV_per_atom": 0, "magnetic_order": "none"}, "notes_on_the_results": {"notes": ["Where the asymmetry is near 1, Vzz's sign and axis say little."]}, "run_times": {"this_property": ["r²SCAN single point with electric field gradients (30 atoms, 144 k-points): 8 s on 16 vCPUs (AMD EPYC)."]}}